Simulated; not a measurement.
{"formula": "Ti10CuSb5", "space_group": "I422", "property": "optical response and colour of a metal", "method": {"name": "r²SCAN", "program": "dft", "known_error": "In our tests on 21 metals, its reflectance near 633 nm missed the measured one by 4 percentage points in the median, but by 19 to 28 in copper, TiN and AuAl₂, and in an earlier test by 38 in VN."}, "notes": ["The spectrum is that of independent particles, without local fields or spin–orbit coupling. The free electrons' damping isn't calculated, but taken as 0.1 eV. The transitions between bands are smeared by 0.1 eV, and their lifetimes, which would smooth peaks and dips, are left out.", "A reflectance is a flat surface's at normal incidence, and the colour is that of its mirror reflection in daylight. They and ε are means over polarisations. The film is free-standing and has that mean ε, and the sunlight is AM1.5G. The sphere is far smaller than the wavelength, and a value for a range is a mean over photon energy. The dip is the lowest clear local minimum from 390 to 750 nm, and its place is only rough.", "The lowest plasmon is taken as the first energy at which ε₁ rises through zero with an ε₂ under 2, or under 5 if that zero is sharp. The strongest peak of energy loss can lie far higher. Over 8 eV ε₁ often grazes zero, so the plasmon can be many eV wide, and another zero could have counted. Its energy hasn't been tested against measurement."], "values": {"unscreened_plasma_energy_of_free_electrons_eV": 2.14, "least_unscreened_plasma_energy_over_polarisations_eV": 1.47, "polarisation_of_plasmon_and_onset": "along c", "lowest_plasmon_eV": 17.77, "interband_onset_eV": null, "reflectance_percent": {"450 nm": 41, "550 nm": 41, "633 nm": 48, "650 nm": 49}, "permittivity_at_633_nm": {"ε1": -0.12, "ε2": 14}, "dip_in_reflectance": {"wavelength_nm": 480, "reflectance_percent": 40}, "interband_ε2": {"0.5 eV": 70, "0.75 eV": 48, "1 eV": 35, "1.25 eV": 28, "1.5 eV": 21, "2 eV": 13, "3 eV": 14, "5 eV": 9.8}, "plasmonic_quality_−ε1/ε2_at_633_nm": 0.01, "colour_CIELAB": {"L*": 71, "a*": 5, "b*": 1, "C*": 5}, "sunlight_absorbed_by_an_opaque_piece_percent": 47, "daylight_through_a_10_nm_film_percent": 35, "width_of_hyperbolic_range_eV": 0.0, "absorption_of_a_small_sphere_in_water_um2_per_um3": {"400 to 700 nm": 16, "700 to 1350 nm": 6.2}, "mean_interband_ε2_from_800_to_2500_nm": 38}, "structure": {"cell": {"a": 10.471, "c": 5.216}, "sites": [["Ti", "4c", 0, 0.5, 0], ["Ti", "16k", 0.0758, 0.2212, 0.2427], ["Cu", "2a", 0, 0, 0], ["Sb", "2b", 0, 0, 0.5], ["Sb", "8j", 0.1636, 0.6636, 0.25]], "relaxed_in": "r²SCAN", "starting_structure": "a guess, made by putting other elements into another crystal's structure, and relaxing or resizing it with learned potentials"}, "ground_state": {"method": "r²SCAN", "program": "dft", "energy_above_hull_meV_per_atom": 0, "magnetic_order": "none"}, "notes_on_the_results": {"notes": ["The free electrons' plasma energy is 2.14 eV (1.5 across c and 3.1 along c). The plasmon is given for light polarised along c, where the crystal conducts best. That polarisation's ε₁ first rises through zero at 2.14 eV, but with an ε₂ of 12 that is too damped to count as a plasmon. The lowest zero that is sharp, or has little loss, is the plasmon at 17.77 eV.", "For light polarised along c, the ε₂ of the transitions between bands is already over 1 at 0.3 eV, the lowest energy that is looked at, so no onset is given. A clear window, in which it stays under 1 just above the plasmon, is looked for only where the plasmon lies under 5 eV.", "At 633 nm, by axis, ε is 0.53 + 14i across c and −1.4 + 14i along c. Depending on the polarisation, it reflects 47% across c and 50% along c, a contrast of 3 points.", "The absorption of a small sphere of it in water has no strong, clear peak between 0.5 and 5 eV, but rises to 45 μm² per μm³ by 5 eV. The sphere's plasmon needs ε₁ near −3.5 and a small ε₂.", "From 0.3 eV, the lowest energy that is looked at, to 0.91 eV, ε₁ is negative for one polarisation and positive for another, and that is the widest of several such stretches. But to count as hyperbolic it has to be larger in size than ε₂ in both, and no such range is 0.05 eV wide. Within that stretch it comes nearest at 0.34 eV, where ε is 24 + 94i across c and −89 + 121i along c."]}, "run_times": {"this_property": ["r²SCAN single point with independent-particle optics (16 atoms, 320 k-points, 80-point k-mesh for the optics, 242 bands, k·p interpolation between the k-points): 3.1 min on 4 vCPUs (AMD EPYC)."]}}